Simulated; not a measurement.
{"formula": "PdGa8", "space_group": "I4/mmm", "property": "relaxed structure and formation energy", "method": {"name": "r²SCAN", "program": "dft", "known_error": "On alloys and other crystals with few anions or none in our tests, it missed measured formation enthalpies by 0.05 eV per atom and volumes by 1.5% on average. Its competing phases and elements may have used any of our builds. Put on one zero, their energies agreed within 0.13 meV per atom in nine of ten, but about one magnetic run in fifty ended in another state."}, "notes": ["A learned potential took the relaxation's first steps, and DFT finished it. No distortion of lower symmetry was looked for, except any that an order of spins or orbitals brings, so the crystal may be unstable against one.", "The hull is built from a list of measured and predicted phases of these elements, in the same method. Most of those were relaxed by a learned potential and then loosely by DFT, which in a few left the potential's cell as it was.", "In our tests the cohesive energies of 22 transition metals missed by 0.4 eV per atom on average, and a compound carries its elements' errors in proportion.", "The states at the Fermi level are averaged over about 0.1 eV.", "A label such as Ga1 counts that element's sites, in the structure's order.", "The formation energy is relative to fcc Pd (ferromagnetic in r²SCAN, unlike the real metal; the moments lower that metal by about 10 meV per Pd atom) and α-Ga.", "Our list of phases has no other structure of this formula, so none was compared."], "structure": {"cell": {"a": 10.85, "c": 2.706}, "sites": [["Pd", "2a", 0, 0, 0], ["Ga", "8h", 0.3477, 0.3477, 0], ["Ga", "8i", 0.3321, 0, 0]], "relaxed_in": "r²SCAN", "before_relaxation": {"source": "a calculated one from the Alexandria database", "space_group": "I4/mmm", "cell": {"a": 10.515, "c": 2.98}, "sites": [["Pd", "2a", 0, 0, 0], ["Ga", "8h", 0.3451, 0.3451, 0], ["Ga", "8i", 0.3293, 0, 0]]}}, "values": {"formation_energy_eV_per_atom": 0.032, "energy_above_hull_meV_per_atom": 187, "cohesive_energy_eV_per_atom": 2.95, "band_gap_eV": 0.0, "states_at_fermi_level_per_eV_per_atom": 0.42, "unenhanced_sommerfeld_coefficient_mJ_per_K2_per_mol_of_atoms": 0.99, "density_g_per_cm3": 6.92, "volume_Å3_per_atom": 17.7, "magnetic_order": "none", "dimensions_of_bonding": 3, "is_polar": false, "nearest_neighbours_Å": {"Pd–Ga": 2.7, "Ga–Ga": 2.71}, "neighbours": {"Pd": "8 Ga at 2.70 Å and 2 Pd at 2.71 Å", "Ga1": "2 Pd at 2.70 Å and 10 Ga (6 at 2.71 to 2.89 and 4 at 3.29 to 3.31 Å)", "Ga2": "10 Ga (2 at 2.71, 4 at 2.89 and 4 at 2.91 Å)"}, "lowest_mixture_of_other_formulas": [{"formula": "Ga", "share_of_atoms": 0.63}, {"formula": "Pd3Ga7", "space_group": "Im-3m", "share_of_atoms": 0.37, "formation_energy_eV_per_atom": -0.418, "structure_is_from": "the Materials Project"}], "energy_above_that_mixture_meV_per_atom": 187}, "notes_on_the_results": {"notes": ["No moments survive from a start with parallel spins."]}, "run_times": {"relaxation_and_ground_state": ["The learned potential PET-MAD, first guess at the structure, which DFT may not use (9 atoms): 14 s on 4 vCPUs (AMD EPYC).", "r²SCAN single point, 3 runs (9 atoms): from 9 s (375 k-points, light settings) to 15 s (375 k-points, spin-polarised, light settings) on 4 vCPUs (Intel Xeon), summing to 34 s.", "r²SCAN relaxation, 3 runs (9 atoms): from 6 s (375 k-points, 4 steps) to 34 s (375 k-points, 12 steps) on 16 vCPUs, summing to 61 s.", "r²SCAN single point with band energies (9 atoms, 375 k-points, bands at 159 k-points): 6 s on 16 vCPUs (AMD EPYC).", "Together these used 21 vCPU-minutes."]}}